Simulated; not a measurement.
{"formula": "Rb2FeBr4", "space_group": "P-1", "property": "refractive index and optical absorption", "method": {"name": "r²SCAN+U+rVV10 by independent particles, moved to HSE06's gap, without excitons, local fields, phonons or spin–orbit coupling", "program": "dft", "known_error": "We have no test on magnets, and in our tests on 54 other crystals with direct gaps over 1.2 eV, it missed the refractive index measured below the gap by 3% on average."}, "notes": ["In a magnet one shift for all transitions is crude, and those within an ion's own shell, which colour many such crystals, are missing.", "The onsets share the error of HSE06's gap. In our tests on 44 magnetic insulators of 3d metals, HSE06 missed the measured gap, mostly an edge of absorption, by 0.7 eV on average, and was usually too wide.", "The remaining notes are on the crystal's structure and ground state.", "In our tests on five chlorides and bromides, the gap in r²SCAN with a U was up to 1.5 eV too narrow.", "r²SCAN+U+rVV10 can choose the wrong magnetic order, or give one to a crystal that really has none.", "With a U, an order of the d orbitals can distort a crystal far more than it really does."], "caution": "Some of these results are doubtful; see the notes after them.", "values": {"refractive_index_at_long_wavelengths": 1.71, "electronic_permittivity": 2.94, "refractive_index_at_589_nm": 1.75, "refractive_index_at_589_nm_by_polarisation": {"at 15° from b": 1.74, "at 44° from a": 1.75, "at 26° from c": 1.76}, "birefringence_at_long_wavelengths": 0.018, "birefringence_at_589_nm": 0.02, "abbe_number": 30, "onset_of_direct_absorption_at_1_per_μm_eV": 3.82, "onset_above_band_gap_eV": 0.24, "onset_of_direct_absorption_at_10_per_μm_eV": 4.9, "direct_absorption_at_589_nm_per_μm": 0, "efficiency_of_an_ideal_solar_cell_0.5_μm_thick_by_direct_absorption_percent": 0.3}, "structure": {"cell": {"a": 7.102, "b": 7.474, "c": 9.741, "alpha": 89.46, "beta": 69.56, "gamma": 89.68}, "sites": [["Rb", "2i", 0.1952, 0.2448, 0.4629], ["Rb", "2i", 0.2992, 0.2526, 0.9147], ["Fe", "2i", 0.2059, 0.7478, 0.7153], ["Br", "2i", 0.0219, 0.9939, 0.2185], ["Br", "2i", 0.0234, 0.5079, 0.2247], ["Br", "2i", 0.3687, 0.7484, 0.4458], ["Br", "2i", 0.4211, 0.7537, 0.8623]], "relaxed_in": "r²SCAN+U+rVV10 (U = 2.5 eV on Fe)", "starting_structure": "a calculated one from the Alexandria database"}, "ground_state": {"method": "r²SCAN+U+rVV10", "program": "dft", "energy_above_hull_meV_per_atom": 11, "magnetic_order": "antiferromagnetic"}, "notes_on_the_results": {"notes": ["Every transition is moved up by 0.69 eV, which makes the least direct gap 3.59 eV, as in HSE06. That is also its band gap, to within 0.02 eV.", "The transition across r²SCAN+U+rVV10's least direct gap is forbidden or nearly so: its Kane energy 2|p|²/m is under 0.01 eV. The first transition at that point whose mean Kane energy is 1 eV or more lies 2.53 eV higher.", "Some polarisation reaches 1 per μm at 3.80 eV, but from 4.04 to 4.21 eV none does, and only at 4.55 eV do they all. The first polarisation lies at 53° from b and the last at 28° from b, 49° apart. In between, the strongest absorption falls back to 0.00 per μm, at 4.13 eV.", "Up to 11 eV, the mean ε₂, smoothed by 0.1 eV, has peaks of 0.26 at 3.9 eV, 0.97 at 5.3 eV, 1.4 at 6.5 eV and 4.1 at 8.6 eV.", "A weaker band lies below the main absorption, and the onset at 1 per μm may be either's.", "The remaining notes are on the crystal's structure and ground state.", "The crystal's relaxation began in space group P2_1/m with 14 atoms in the primitive cell, and didn't keep that symmetry."]}, "run_times": {"this_property": ["HSE06 single point with band energies (28 atoms, 8 k-points, bands at 6 k-points, spin-polarised): 99 s on 32 vCPUs (Intel Xeon).", "r²SCAN+U+rVV10 single point with independent-particle optics (28 atoms, 60 k-points, 309 bands, k·p interpolation between the k-points, spin-polarised): 6.5 min on 16 vCPUs (Intel Xeon).", "r²SCAN+U+rVV10 single point with independent-particle optics (28 atoms, 60 k-points, 1 k-point for the optics, 86 empty bands, spin-polarised): 4.5 min on 16 vCPUs (Intel Xeon).", "Together these used 3.8 vCPU-hours."]}}